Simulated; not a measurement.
{"formula": "Ca4SnSe5", "space_group": "C2/m", "property": "Mössbauer parameters", "of": {"nucleus": "119Sn"}, "method": {"name": "r²SCAN+rVV10", "program": "dft", "known_error": "In our tests its isomer shifts missed 27 measured ones by 0.12 mm/s on average, and its splittings were typically a quarter off, and too large for tin(II)."}, "notes": ["The parameters are for atoms at rest. Velocities are for the γ ray of 23.87 keV. The splitting has the sign of eQVzz, for the excited level's tabulated quadrupole moment Q of −132 mb (Stone, IAEA, INDC(NDS)-0833, 2021).", "The isomer shift is against CaSnO₃ or SnO₂, from the density at the nucleus by a straight line that is fitted to the measured shifts of 27 sites. How well it ranks similar crystals hasn't been tested.", "Spin–orbit coupling is left out, which can move the gradients at and beside Sn. In our tests it moved some heavy elements' by next to nothing, and Bi's in Bi₂Se₃ by over half.", "The remaining notes are on the crystal's structure and ground state.", "The gap in r²SCAN+rVV10 is typically 20 to 30% too narrow, by our tests."], "values": {"sites": {"Sn": {"isomer_shift_mm_per_s": 4.03, "quadrupole_splitting_mm_per_s": -0.04, "Vzz_1e21_V_per_m2": 0.5, "asymmetry": 0.49, "Vzz_axis": "at 89° to its shortest bond (to Se)"}}}, "structure": {"cell": {"a": 13.953, "b": 4.191, "c": 10.306, "beta": 119.58}, "sites": [["Ca", "4i", 0.202, 0, 0.798], ["Ca", "4i", 0.4024, 0, 0.6022], ["Sn", "2a", 0, 0, 0], ["Se", "2c", 0, 0, 0.5], ["Se", "4i", 0.2011, 0, 0.3041], ["Se", "4i", 0.3966, 0, 0.1022]], "relaxed_in": "r²SCAN+rVV10", "starting_structure": "a calculated one from the Alexandria database"}, "ground_state": {"method": "r²SCAN+rVV10", "program": "dft", "energy_above_hull_meV_per_atom": 30, "magnetic_order": "none"}, "notes_on_the_results": {"notes": ["By Löwdin's projections, Sn's valence shell holds 1.93 s and 1.63 p electrons, of which the p orbital along the axis of Vzz holds 0.54 electrons, and the two across it 0.55 each on average. These counts move charge from anions to cations, so they compare only between sites with like neighbours, and to about 0.03 electron. In our tests an imbalance of under 0.2 electron followed the gradient poorly. In a few test crystals an s electron was worth about +3.6 mm/s of shift, and a p electron −0.4."]}, "run_times": {"this_property": ["r²SCAN+rVV10 single point with electric field gradients (10 atoms, 144 k-points): 22 s on 4 vCPUs (AMD EPYC).", "r²SCAN+rVV10 single point (10 atoms, 144 k-points): 27 s on 4 vCPUs (AMD EPYC).", "Together these used 3.3 vCPU-minutes."]}}